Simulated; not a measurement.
{"formula": "Mn2CoIr", "space_group": "I-4m2", "property": "orbital make-up of the electronic states", "method": {"name": "r²SCAN, with Löwdin's projections of the states", "program": "our DFT code", "known_error": "In our tests on 61 crystals, our DFT code and VASP agreed within 0.05 eV on a centre and 1 point on a share nine times in ten, but another choice of orbitals often changes a share by 10 to 60% of itself, and typically moves a centre by 0.1 eV, or by 0.3 for an early metal's d and 0.7 for a metal's p."}, "notes": ["Our DFT code projects the states on free atoms' orbitals, made orthogonal by Löwdin's method, and our own script averages over energy, so counts and shares are approximate.", "A shell's centre is the mean energy of the middle 80% of its filled states, over all its element's atoms, and its marks are the means around their 10% and 90% points. Its count includes its share of the bonds, so a formally empty shell has one too.", "Energies are from the Fermi level, and states are counted down to −12 eV. A shell may have gaps between its marks, so its centre is a mean and needn't be a level. Weight in a distant band can pull a mark far out, and the centre too.", "Densities of states are of both spins, and are converged to about 5%, except beside narrow peaks and in dips. Those at the Fermi level are averaged over about 0.1 eV, so beside a steep edge they take in its tail.", "The rest of the states lies in shells that aren't named, such as most elements' outer s, or in no orbital, as between the atoms. Most metals' empty p shells aren't projected on, so their neighbours' counts and shares take in part of that weight.", "These states are calculated without spin–orbit coupling, which would split Ir 5d.", "The remaining notes are on the crystal's structure and ground state.", "r²SCAN puts the magnetic metals Cr, Fe and Co too low in energy beside many of their compounds, so one that has been made can seem unstable, most of all where that element is among its competing phases.", "r²SCAN can give a metal moments that are too large, or that the real one lacks, and can choose the wrong order.", "r²SCAN's large moments on Mn made several metals' volumes over 5% too large in our tests."], "values": {"filled_shells": {"Mn 3d": {"electrons_per_atom": 5.6, "centre_eV": -2.97, "lower_mark_eV": -4.9, "upper_mark_eV": -1.0}, "Co 3d": {"electrons_per_atom": 7.7, "centre_eV": -2.56, "lower_mark_eV": -4.7, "upper_mark_eV": -0.7}, "Ir 5d": {"electrons_per_atom": 8.1, "centre_eV": -3.31, "lower_mark_eV": -5.2, "upper_mark_eV": -1.1}}, "states_at_the_fermi_level_per_eV_per_atom": 0.65, "mean_states_per_eV_per_atom_in_ranges_from_the_fermi_level": {"−1.5 to 0 eV": 1.03, "−0.3 to 0 eV": 0.65, "0 to 0.3 eV": 0.54, "0 to 1.5 eV": 0.7}, "shares_at_the_fermi_level_percent": {"Mn 3d": 30, "Co 3d": 30, "Ir 5d": 21, "the rest": 19}, "states_at_the_fermi_level_per_eV_per_atom_of_its_element": {"Mn 3d": 0.39, "Co 3d": 0.77, "Ir 5d": 0.55}}, "structure": {"cell": {"a": 3.811, "c": 7.205}, "sites": [["Mn", "2a", 0, 0, 0], ["Mn", "2c", 0, 0.5, 0.25], ["Co", "2b", 0, 0, 0.5], ["Ir", "2d", 0, 0.5, 0.75]], "relaxed_in": "r²SCAN", "starting_structure": "a calculated one from the Alexandria database"}, "ground_state": {"method": "r²SCAN", "program": "our DFT code", "energy_above_hull_meV_per_atom": 79, "magnetic_order": "ferrimagnetic"}, "notes_on_the_results": {"notes": ["Within 1.5 eV of the Fermi level the density of states, per eV and atom and averaged over about 0.1 eV, is highest (1.85) at −1.05 eV. It stays above half of that from −1.33 to −0.73 eV. Within 1.5 eV of the Fermi level it is lowest (0.50) at +0.20 eV.", "The remaining notes are on the crystal's structure and ground state.", "Another structure of this formula, one built by analogy with a form of Mn₂RhIr, in space group Fm-3m, lies 21 meV per atom below the crystal."]}, "run_times": {"this_property": ["Our DFT code, r²SCAN single point with density of states (4 atoms, 11×11×11 k-mesh, 19×19×19 k-mesh for the density of states, spin-polarised): 35 s on 16 vCPUs (AMD EPYC)."]}}